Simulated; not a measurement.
{"formula": "BaGa2SiO6", "space_group": "C2/c", "property": "orbital make-up of the electronic states", "method": {"name": "r²SCAN, with Löwdin's projections of the states", "program": "our DFT code", "known_error": "In our tests on 61 crystals, our DFT code and VASP agreed within 0.05 eV on a centre and 1 point on a share nine times in ten, but another choice of orbitals often changes a share by 10 to 60% of itself, and typically moves a centre by 0.1 eV, or by 0.3 for an early metal's d and 0.7 for a metal's p."}, "notes": ["Our DFT code projects the states on free atoms' orbitals, made orthogonal by Löwdin's method, and our own script averages over energy, so counts and shares are approximate.", "A shell's centre is the mean energy of the middle 80% of its filled states, over all its element's atoms, and its marks are the means around their 10% and 90% points. Its count includes its share of the bonds, so a formally empty shell has one too.", "What a shell has below the lowest energy that is counted, as in the 2s bands of N, O and F, is left out, so its count can be short.", "Energies are from the valence-band top, and states are counted down to −12 eV, or −17 for Ba 5p and Ga 4s. A shell may have gaps between its marks, so its centre is a mean and needn't be a level. Weight in a distant band can pull a mark far out, and the centre too.", "The shares of the highest filled and the lowest empty state are means over any states that are degenerate with them. Those within 0.3 eV can differ, since a flatter band nearby can outweigh that state.", "The empty d shell of Ba is projected on for the shares, and not for the counts.", "The d shell of Ba is wide enough to take in part of the neighbours' states, so its weight in the filled states can be too high.", "These states are calculated without spin–orbit coupling, which would split Ba 5p.", "The remaining notes are on the crystal's structure and ground state.", "The gap in r²SCAN is typically 20 to 30% too narrow, by our tests."], "caution": "Some of these results are doubtful; see the notes after them.", "values": {"filled_shells": {"Ba 5p": {"electrons_per_atom": 5.9, "centre_eV": -9.91, "lower_mark_eV": -10.0, "upper_mark_eV": -8.4}, "Ga 4s": {"electrons_per_atom": 0.5, "centre_eV": -5.72, "lower_mark_eV": -7.7, "upper_mark_eV": -2.9}, "Ga 4p": {"electrons_per_atom": 0.8, "centre_eV": -3.23, "lower_mark_eV": -5.7, "upper_mark_eV": -1.2}, "Si 3p": {"electrons_per_atom": 0.9, "centre_eV": -4.09, "lower_mark_eV": -6.1, "upper_mark_eV": -2.2}, "O 2p": {"electrons_per_atom": 5.1, "centre_eV": -2.14, "lower_mark_eV": -5.5, "upper_mark_eV": -0.5}}, "shares_within_0.3_eV_of_the_valence_band_top_percent": {"O 2p": 95, "Ba 5d": 1, "Ga 4p": 1, "the rest": 3}, "shares_within_0.3_eV_of_the_conduction_band_bottom_percent": {"Ga 4s": 26, "Ga 4p": 8, "O 2p": 8, "Ba 5d": 1, "the rest": 57}, "shares_of_the_highest_filled_state_percent": {"O 2p": 98, "the rest": 2}, "shares_of_the_lowest_empty_state_percent": {"Ga 4s": 25, "Ga 4p": 6, "O 2p": 5, "Ba 5d": 1, "the rest": 62}}, "structure": {"cell": {"a": 11.17, "b": 9.507, "c": 6.529, "beta": 122.03}, "sites": [["Ba", "4e", 0, 0.1897, 0.25], ["Ga", "8f", 0.2061, 0.44, 0.1369], ["Si", "4e", 0, 0.8074, 0.25], ["O", "8f", 0.0979, 0.2829, 0.9912], ["O", "8f", 0.1001, 0.0936, 0.6992], ["O", "8f", 0.1808, 0.4384, 0.3984]], "relaxed_in": "r²SCAN", "starting_structure": "a calculated one from the Alexandria database"}, "ground_state": {"method": "r²SCAN", "program": "our DFT code", "energy_above_hull_meV_per_atom": 75, "magnetic_order": "none"}, "notes_on_the_results": {"notes": ["The highest energy at which Ba 5p holds most of the states is −9.78 eV, and the next band begins 1.90 eV above that.", "The rest of the states lies in shells that aren't named, such as most elements' outer s, or in no orbital, as between the atoms. At the conduction-band bottom it is so large that the named shells are a poor description. Most metals' empty p shells aren't projected on, so their neighbours' counts and shares take in part of that weight."]}, "run_times": {"this_property": ["Our DFT code, r²SCAN single point with density of states, 2 runs (20 atoms, 80 k-points, 810-point k-mesh for the density of states): 39 to 52 s each on 16 vCPUs (AMD EPYC).", "Of these, the runs added for the analysis of the shells (methods run: r²SCAN) used 14 vCPU-minutes.", "Of these, the runs added for the analysis of the band edges (methods run: r²SCAN) used 10 vCPU-minutes.", "A calculation may also rest on runs that weren't added for it."]}}